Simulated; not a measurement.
{"material": "amorphous Zr₀.₈Sc₀.₂O₁.₉ on GaN", "family": "amorphous insulators on GaN and silicon carbide", "design": {"channel": "GaN", "host": "Zr", "guest": "Sc", "share": 0.2, "nitrogen": 0}, "what": "one periodic stack of amorphous Zr₀.₈Sc₀.₂O₁.₉ and GaN(0001), with two interfaces", "formula": "Ga120Sc8Zr32H18N120O85", "method": "Quenched from the melt with the learned potential PET-MAD, and partly relaxed in r²SCAN with the channel's inner planes held. The barriers use this stack's line-up, HSE06 edges for the channel, and dielectric-dependent PBE0 edges for the vibrating glass. The channel is two mirrored halves, whose backs are capped with hydrogen and face each other across a gap.", "check_against_measurements": {"summary": "Barriers for holes were compared with 18 photoemission values from three groups, mostly of simple oxides on GaN. A change of insulator within one group's values was 0.63 eV off, against 1.03 eV for predicting no change, but among the metal oxides alone it was hardly better than predicting no change. Barriers for electrons failed the same check (1.6 eV off, no better than no change), and oxynitrides, the interface's own dipole and the other properties are unchecked.", "properties": {"barrier for holes": {"bar": "missed, with an error in a change of 0.63 eV, where 0.5 was allowed and predicting no change gives 1.03", "least_change_taken_as_resolved": "0.65 eV"}}, "failed": {"barrier for electrons": "an error in a change of 1.63 eV, against a bar of 0.50 and 1.60 for predicting no change"}}, "known_limit": "Against 12 measured cases on GaN and SiC, ten of this method's conduction edges were within about 0.8 eV, as often high as low. MgO's was about 3 eV too low, and that of an oxide of Al and Ti 1.5 eV too high. So a change in the barrier for electrons between insulators was no better than predicting none.", "caveats": ["By our own rule, a cell is partly crystallised if its cations' strongest Bragg peak is over half a perfect crystal's. Glassy ones have 0.15 to 0.4 of it, and some lie between.", "The hybrid's gaps of these glasses can miss those of real films by about 2 eV either way. Silica's is 9.9 eV against a measured 8.9 (Afanas'ev and Stesmans, 2000), and MgO's barriers on GaN are 2.3 eV for holes and 0.1 for electrons, against a measured 1.2 and 2.8 (Supardan and colleagues, 2019)."], "against_photoemission": "This very pair wasn't compared. In the check's ZrO₂ on GaN, the insulator's conduction edge over the channel's valence edge is 0.32 eV below one group's measured value, and the barrier for holes is 0.75 eV above one group's measured value. This design may miss by another amount.", "quench_ps": 13.8, "partly_crystallised": false, "strongest_bragg_peak_of_the_cations": 0.216, "barriers_ev": {"electrons": 1.644, "holes": 0.927}, "r2scan_gap_at_one_k_point_ev": 2.306, "largest_force_left_ev_angstrom": 0.123, "structure_from_learned_potential": {"lattice_angstrom": [[9.567, 5.524, 0.0], [-9.567, 5.524, 0.0], [0.0, 0.0, 46.838]], "sites_fractional": [["Ga", 0.0072, 0.5022, 0.599], ["Ga", 0.1727, 0.8311, 0.5993], ["Ga", 0.0107, 0.0043, 0.5979], ["Ga", 0.1704, 0.3307, 0.602], ["Ga", 0.3408, 0.6664, 0.5973], ["Ga", 0.3393, 0.1722, 0.6009], ["Ga", 0.5032, 0.4999, 0.5995], ["Ga", 0.6797, 0.8355, 0.6009], ["Ga", 0.5049, 0.0035, 0.5921], ["Ga", 0.6741, 0.3414, 0.6001], ["Ga", 0.842, 0.671, 0.5988], ["Ga", 0.8367, 0.169, 0.5987], ["N", 0.1738, 0.6656, 0.5843], ["N", 0.3373, 0.0038, 0.5858], ["N", 0.1753, 0.1702, 0.585], ["N", 0.3355, 0.4968, 0.5855], ["N", 0.5111, 0.8376, 0.5862], ["N", 0.5059, 0.3355, 0.5857], ["N", 0.6722, 0.6684, 0.5861], ["N", 0.8394, 0.0017, 0.5857], ["N", 0.6703, 0.1731, 0.585], ["N", 0.8407, 0.5033, 0.5853], ["N", 0.0085, 0.8351, 0.585], ["N", 0.0048, 0.3336, 0.5864], ["Ga", 0.1668, 0.6661, 0.5433], ["Ga", 0.3316, 0.0007, 0.5433], ["Ga", 0.1682, 0.168, 0.5439], ["Ga", 0.3329, 0.4979, 0.544], ["Ga", 0.5018, 0.8323, 0.5431], ["Ga", 0.5006, 0.3334, 0.5441], ["Ga", 0.6673, 0.6665, 0.544], ["Ga", 0.8339, 0.9999, 0.5439], ["Ga", 0.6689, 0.17, 0.5429], ["Ga", 0.8344, 0.5006, 0.5438], ["Ga", 0.0007, 0.8332, 0.5435], ["Ga", 0.0017, 0.3339, 0.5443], ["N", 0.0, 0.5, 0.5299], ["N", 0.1667, 0.8333, 0.5299], ["N", 0.0, 0.0, 0.5299], ["N", 0.1667, 0.3333, 0.5299], ["N", 0.3333, 0.6667, 0.5299], ["N", 0.3333, 0.1667, 0.5299], ["N", 0.5, 0.5, 0.5299], ["N", 0.6667, 0.8333, 0.5299], ["N", 0.5, 0.0, 0.5299], ["N", 0.6667, 0.3333, 0.5299], ["N", 0.8333, 0.6667, 0.5299], ["N", 0.8333, 0.1667, 0.5299], ["Ga", 0.0, 0.5, 0.4881], ["Ga", 0.1667, 0.8333, 0.4881], ["Ga", 0.0, 0.0, 0.4881], ["Ga", 0.1667, 0.3333, 0.4881], ["Ga", 0.3333, 0.6667, 0.4881], ["Ga", 0.3333, 0.1667, 0.4881], ["Ga", 0.5, 0.5, 0.4881], ["Ga", 0.6667, 0.8333, 0.4881], ["Ga", 0.5, 0.0, 0.4881], ["Ga", 0.6667, 0.3333, 0.4881], ["Ga", 0.8333, 0.6667, 0.4881], ["Ga", 0.8333, 0.1667, 0.4881], ["N", 0.1667, 0.6667, 0.4745], ["N", 0.3333, 1.0, 0.4745], ["N", 0.1667, 0.1667, 0.4745], ["N", 0.3333, 0.5, 0.4745], ["N", 0.5, 0.8333, 0.4745], ["N", 0.5, 0.3333, 0.4745], ["N", 0.6667, 0.6667, 0.4745], ["N", 0.8333, 1.0, 0.4745], ["N", 0.6667, 0.1667, 0.4745], ["N", 0.8333, 0.5, 0.4745], ["N", 0.0, 0.8333, 0.4745], ["N", 1.0, 0.3333, 0.4745], ["Ga", 0.1667, 0.6667, 0.4327], ["Ga", 0.3333, 1.0, 0.4327], ["Ga", 0.1667, 0.1667, 0.4327], ["Ga", 0.3333, 0.5, 0.4327], ["Ga", 0.5, 0.8333, 0.4327], ["Ga", 0.5, 0.3333, 0.4327], ["Ga", 0.6667, 0.6667, 0.4327], ["Ga", 0.8333, 1.0, 0.4327], ["Ga", 0.6667, 0.1667, 0.4327], ["Ga", 0.8333, 0.5, 0.4327], ["Ga", 0.0, 0.8333, 0.4327], ["Ga", 1.0, 0.3333, 0.4327], ["N", 0.0, 0.5, 0.419], ["N", 0.1667, 0.8333, 0.419], ["N", 0.0, 0.0, 0.419], ["N", 0.1667, 0.3333, 0.419], ["N", 0.3333, 0.6667, 0.419], ["N", 0.3333, 0.1667, 0.419], ["N", 0.5, 0.5, 0.419], ["N", 0.6667, 0.8333, 0.419], ["N", 0.5, 0.0, 0.419], ["N", 0.6667, 0.3333, 0.419], ["N", 0.8333, 0.6667, 0.419], ["N", 0.8333, 0.1667, 0.419], ["Ga", 0.0, 0.5, 0.3772], ["Ga", 0.1667, 0.8333, 0.3772], ["Ga", 0.0, 0.0, 0.3772], ["Ga", 0.1667, 0.3333, 0.3772], ["Ga", 0.3333, 0.6667, 0.3772], ["Ga", 0.3333, 0.1667, 0.3772], ["Ga", 0.5, 0.5, 0.3772], ["Ga", 0.6667, 0.8333, 0.3772], ["Ga", 0.5, 0.0, 0.3772], ["Ga", 0.6667, 0.3333, 0.3772], ["Ga", 0.8333, 0.6667, 0.3772], ["Ga", 0.8333, 0.1667, 0.3772], ["N", 0.1667, 0.6667, 0.3636], ["N", 0.3333, 1.0, 0.3636], ["N", 0.1667, 0.1667, 0.3636], ["N", 0.3333, 0.5, 0.3636], ["N", 0.5, 0.8333, 0.3636], ["N", 0.5, 0.3333, 0.3636], ["N", 0.6667, 0.6667, 0.3636], ["N", 0.8333, 1.0, 0.3636], ["N", 0.6667, 0.1667, 0.3636], ["N", 0.8333, 0.5, 0.3636], ["N", 0.0, 0.8333, 0.3636], ["N", 1.0, 0.3333, 0.3636], ["H", 0.3333, 1.0, 0.3418], ["H", 0.1667, 0.1667, 0.3418], ["H", 0.3333, 0.5, 0.3418], ["H", 0.5, 0.8333, 0.3418], ["H", 0.6667, 0.6667, 0.3418], ["H", 0.6667, 0.1667, 0.3418], ["H", 0.8333, 0.5, 0.3418], ["H", 0.0, 0.8333, 0.3418], ["H", 1.0, 0.3333, 0.3418], ["Ga", 0.0016, 0.5053, 0.0018], ["Ga", 0.1721, 0.8393, 0.9993], ["Ga", 0.9976, 0.9974, 0.0011], ["Ga", 0.1656, 0.3371, 0.0007], ["Ga", 0.3324, 0.6669, 0.9995], ["Ga", 0.3317, 0.1713, 0.0008], ["Ga", 0.4997, 0.5032, 0.9996], ["Ga", 0.6636, 0.8354, 1.0], ["Ga", 0.5005, 0.0043, 0.0003], ["Ga", 0.6663, 0.3364, 0.0017], ["Ga", 0.8349, 0.6688, 1.0], ["Ga", 0.8329, 0.1699, 0.0007], ["N", 0.1696, 0.6725, 0.0136], ["N", 0.335, 0.0056, 0.0136], ["N", 0.1637, 0.1673, 0.014], ["N", 0.3334, 0.5016, 0.0139], ["N", 0.4971, 0.8357, 0.0137], ["N", 0.4986, 0.3366, 0.0137], ["N", 0.6676, 0.67, 0.0132], ["N", 0.8322, 0.0013, 0.0132], ["N", 0.6659, 0.169, 0.0144], ["N", 0.8336, 0.5033, 0.0146], ["N", 0.0034, 0.8346, 0.0139], ["N", 0.9989, 0.3357, 0.0143], ["Ga", 0.1677, 0.668, 0.0554], ["Ga", 0.3336, 0.0004, 0.0553], ["Ga", 0.1664, 0.1669, 0.0556], ["Ga", 0.3336, 0.5002, 0.0554], ["Ga", 0.4994, 0.8335, 0.0553], ["Ga", 0.4997, 0.334, 0.0554], ["Ga", 0.6668, 0.667, 0.0551], ["Ga", 0.8331, 0.0001, 0.0553], ["Ga", 0.6665, 0.1668, 0.0557], ["Ga", 0.8334, 0.5006, 0.0559], ["Ga", 0.0009, 0.8333, 0.0554], ["Ga", 0.9999, 0.3333, 0.0557], ["N", 0.0, 0.5, 0.0691], ["N", 0.1667, 0.8333, 0.0691], ["N", 0.0, 0.0, 0.0691], ["N", 0.1667, 0.3333, 0.0691], ["N", 0.3333, 0.6667, 0.0691], ["N", 0.3333, 0.1667, 0.0691], ["N", 0.5, 0.5, 0.0691], ["N", 0.6667, 0.8333, 0.0691], ["N", 0.5, 0.0, 0.0691], ["N", 0.6667, 0.3333, 0.0691], ["N", 0.8333, 0.6667, 0.0691], ["N", 0.8333, 0.1667, 0.0691], ["Ga", 0.0, 0.5, 0.1109], ["Ga", 0.1667, 0.8333, 0.1109], ["Ga", 0.0, 0.0, 0.1109], ["Ga", 0.1667, 0.3333, 0.1109], ["Ga", 0.3333, 0.6667, 0.1109], ["Ga", 0.3333, 0.1667, 0.1109], ["Ga", 0.5, 0.5, 0.1109], ["Ga", 0.6667, 0.8333, 0.1109], ["Ga", 0.5, 0.0, 0.1109], ["Ga", 0.6667, 0.3333, 0.1109], ["Ga", 0.8333, 0.6667, 0.1109], ["Ga", 0.8333, 0.1667, 0.1109], ["N", 0.1667, 0.6667, 0.1246], ["N", 0.3333, 1.0, 0.1246], ["N", 0.1667, 0.1667, 0.1246], ["N", 0.3333, 0.5, 0.1246], ["N", 0.5, 0.8333, 0.1246], ["N", 0.5, 0.3333, 0.1246], ["N", 0.6667, 0.6667, 0.1246], ["N", 0.8333, 1.0, 0.1246], ["N", 0.6667, 0.1667, 0.1246], ["N", 0.8333, 0.5, 0.1246], ["N", 0.0, 0.8333, 0.1246], ["N", 1.0, 0.3333, 0.1246], ["Ga", 0.1667, 0.6667, 0.1663], ["Ga", 0.3333, 1.0, 0.1663], ["Ga", 0.1667, 0.1667, 0.1663], ["Ga", 0.3333, 0.5, 0.1663], ["Ga", 0.5, 0.8333, 0.1663], ["Ga", 0.5, 0.3333, 0.1663], ["Ga", 0.6667, 0.6667, 0.1663], ["Ga", 0.8333, 1.0, 0.1663], ["Ga", 0.6667, 0.1667, 0.1663], ["Ga", 0.8333, 0.5, 0.1663], ["Ga", 0.0, 0.8333, 0.1663], ["Ga", 1.0, 0.3333, 0.1663], ["N", 0.0, 0.5, 0.18], ["N", 0.1667, 0.8333, 0.18], ["N", 0.0, 0.0, 0.18], ["N", 0.1667, 0.3333, 0.18], ["N", 0.3333, 0.6667, 0.18], ["N", 0.3333, 0.1667, 0.18], ["N", 0.5, 0.5, 0.18], ["N", 0.6667, 0.8333, 0.18], ["N", 0.5, 0.0, 0.18], ["N", 0.6667, 0.3333, 0.18], ["N", 0.8333, 0.6667, 0.18], ["N", 0.8333, 0.1667, 0.18], ["Ga", 0.0, 0.5, 0.2218], ["Ga", 0.1667, 0.8333, 0.2218], ["Ga", 0.0, 0.0, 0.2218], ["Ga", 0.1667, 0.3333, 0.2218], ["Ga", 0.3333, 0.6667, 0.2218], ["Ga", 0.3333, 0.1667, 0.2218], ["Ga", 0.5, 0.5, 0.2218], ["Ga", 0.6667, 0.8333, 0.2218], ["Ga", 0.5, 0.0, 0.2218], ["Ga", 0.6667, 0.3333, 0.2218], ["Ga", 0.8333, 0.6667, 0.2218], ["Ga", 0.8333, 0.1667, 0.2218], ["N", 0.1667, 0.6667, 0.2355], ["N", 0.3333, 1.0, 0.2355], ["N", 0.1667, 0.1667, 0.2355], ["N", 0.3333, 0.5, 0.2355], ["N", 0.5, 0.8333, 0.2355], ["N", 0.5, 0.3333, 0.2355], ["N", 0.6667, 0.6667, 0.2355], ["N", 0.8333, 1.0, 0.2355], ["N", 0.6667, 0.1667, 0.2355], ["N", 0.8333, 0.5, 0.2355], ["N", 0.0, 0.8333, 0.2355], ["N", 1.0, 0.3333, 0.2355], ["H", 0.3333, 1.0, 0.2572], ["H", 0.1667, 0.1667, 0.2572], ["H", 0.3333, 0.5, 0.2572], ["H", 0.5, 0.8333, 0.2572], ["H", 0.6667, 0.6667, 0.2572], ["H", 0.6667, 0.1667, 0.2572], ["H", 0.8333, 0.5, 0.2572], ["H", 0.0, 0.8333, 0.2572], ["H", 1.0, 0.3333, 0.2572], ["O", 0.3547, 0.1915, 0.6403], ["Zr", 0.3229, 0.4222, 0.7118], ["O", 0.0642, 0.6865, 0.9105], ["O", 0.5487, 0.9023, 0.8006], ["O", 0.3493, 0.6682, 0.9063], ["O", 0.1171, 0.1313, 0.7968], ["Sc", 0.9272, 0.8571, 0.6666], ["O", 0.2358, 0.6891, 0.794], ["O", 0.6345, 0.7404, 0.7201], ["O", 0.0321, 0.1498, 0.904], ["Sc", 0.9416, 0.2556, 0.8871], ["Zr", 0.8778, 0.3792, 0.8258], ["O", 0.328, 0.6477, 0.9603], ["O", 0.5833, 0.1755, 0.7567], ["O", 0.5943, 0.5953, 0.9079], ["Zr", 0.6564, 0.8287, 0.7578], ["Zr", 0.7401, 0.0132, 0.6661], ["O", 0.9092, 0.0249, 0.6846], ["Sc", 0.1647, 0.5941, 0.9304], ["O", 0.0278, 0.4019, 0.7957], ["Zr", 0.8414, 0.3579, 0.9397], ["O", 0.5324, 0.1671, 0.695], ["O", 0.037, 0.3635, 0.8532], ["O", 0.6968, 0.8269, 0.6421], ["O", 0.6215, 0.8534, 0.9069], ["O", 0.0745, 0.9318, 0.743], ["O", 0.6878, 0.374, 0.6394], ["O", 0.7864, 0.368, 0.8658], ["O", 0.1207, 0.2629, 0.7041], ["O", 0.5948, 0.5077, 0.7988], ["Zr", 0.7874, 0.6666, 0.8069], ["O", 0.785, 0.4786, 0.9141], ["O", 0.2061, 0.809, 0.6361], ["O", 0.0781, 0.6573, 0.745], ["O", 0.1476, 0.932, 0.85], ["O", 0.4441, 0.1854, 0.853], ["O", 0.9091, 0.7979, 0.8973], ["Zr", 0.6265, 0.3403, 0.7856], ["O", 0.5015, 0.0215, 0.9601], ["Zr", 0.0819, 0.4939, 0.7571], ["Zr", 0.8963, 0.5961, 0.8791], ["O", 0.8625, 0.6993, 0.6963], ["O", 0.3182, 0.7751, 0.8464], ["O", 0.3071, 0.9713, 0.8037], ["Sc", 0.927, 0.1544, 0.7204], ["O", 0.4779, 0.4447, 0.741], ["Zr", 0.9827, 0.9504, 0.7746], ["O", 0.5593, 0.762, 0.85], ["O", 0.323, 0.9395, 0.7378], ["O", 0.7797, 0.8595, 0.8034], ["Zr", 0.7198, 0.9759, 0.8285], ["Zr", 0.2904, 0.1219, 0.8249], ["O", 0.6797, 0.3568, 0.9626], ["Zr", 0.1571, 0.1566, 0.6674], ["Zr", 0.0119, 0.8073, 0.9358], ["Zr", 0.3968, 0.6937, 0.8143], ["O", 0.1945, 0.8628, 0.9589], ["O", 0.0423, 0.6196, 0.6884], ["Zr", 0.699, 0.5927, 0.7234], ["O", 0.8113, 0.1736, 0.9615], ["Sc", 0.4451, 0.9789, 0.7718], ["O", 0.2869, 0.8271, 0.6902], ["O", 0.5026, 0.2408, 0.9134], ["Zr", 0.2066, 0.6691, 0.6609], ["Zr", 0.5932, 0.1903, 0.8765], ["O", 0.7817, 0.7208, 0.7613], ["Zr", 0.3672, 0.0523, 0.9336], ["Zr", 0.4576, 0.8343, 0.8784], ["Zr", 0.1551, 0.7794, 0.8212], ["Zr", 0.5021, 0.6749, 0.9352], ["Zr", 0.5159, 0.3385, 0.6659], ["O", 0.7421, 0.1223, 0.703], ["O", 0.0004, 0.8025, 0.8011], ["O", 0.3406, 0.2682, 0.6908], ["O", 0.0045, 0.9878, 0.9608], ["O", 0.5099, 0.5178, 0.9601], ["O", 0.5086, 0.5028, 0.6389], ["O", 0.9182, 0.333, 0.7355], ["O", 0.4924, 0.6602, 0.7799], ["O", 0.0173, 0.4108, 0.9134], ["O", 0.0146, 0.5171, 0.6387], ["Sc", 0.6019, 0.4393, 0.9318], ["O", 0.16, 0.2964, 0.6404], ["O", 0.3191, 0.1735, 0.9604], ["O", 0.0114, 0.6053, 0.8453], ["O", 0.1636, 0.1816, 0.8509], ["O", 0.7767, 0.6485, 0.8523], ["O", 0.2959, 0.4662, 0.815], ["O", 0.7507, 0.188, 0.9091], ["O", 0.6167, 0.0314, 0.8595], ["O", 0.7863, 0.145, 0.6361], ["O", 0.5398, 0.5213, 0.6895], ["O", 0.5447, 0.9165, 0.7424], ["Zr", 0.4034, 0.4456, 0.7796], ["O", 0.3253, 0.5778, 0.6886], ["Zr", 0.4706, 0.9668, 0.7065], ["O", 0.1739, 0.014, 0.9139], ["Zr", 0.7085, 0.282, 0.7221], ["O", 0.0291, 0.0045, 0.6364], ["O", 0.5402, 0.8709, 0.6774], ["O", 0.7249, 0.4427, 0.7482], ["O", 0.8603, 0.6866, 0.9612], ["O", 0.1548, 0.3186, 0.9618], ["Zr", 0.8705, 0.5426, 0.6638], ["Sc", 0.6574, 0.0152, 0.9367], ["Sc", 0.7093, 0.7549, 0.8789], ["O", 0.7141, 0.4282, 0.6936], ["O", 0.007, 0.5076, 0.9625], ["O", 0.636, 0.8419, 0.9609], ["O", 0.3654, 0.6618, 0.6364], ["O", 0.2417, 0.4494, 0.7513], ["O", 0.4574, 0.9886, 0.9032], ["O", 0.8583, 0.015, 0.7533], ["Zr", 0.128, 0.8187, 0.7166], ["O", 0.8268, 0.5027, 0.8019], ["O", 0.4078, 0.2624, 0.7932], ["Zr", 0.0461, 0.003, 0.875], ["O", 0.1122, 0.9516, 0.685], ["Zr", 0.5094, 0.6632, 0.6651], ["Zr", 0.0997, 0.2843, 0.8211], ["Zr", 0.1357, 0.1606, 0.9405], ["O", 0.8776, 0.1641, 0.8216], ["O", 0.8506, 0.9546, 0.8616], ["O", 0.8666, 0.6861, 0.6386], ["O", 0.6803, 0.2413, 0.8137]]}, "structure_after_r2scan": {"lattice_angstrom": [[9.567, 5.524, 0.0], [-9.567, 5.524, 0.0], [0.0, 0.0, 46.838]], "sites_fractional": [["Ga", 0.0026, 0.4978, 0.5991], ["Ga", 0.1697, 0.8276, 0.5993], ["Ga", 0.0064, 0.9998, 0.5979], ["Ga", 0.1667, 0.3262, 0.6019], ["Ga", 0.3362, 0.662, 0.5977], ["Ga", 0.3359, 0.1681, 0.6007], ["Ga", 0.4998, 0.4967, 0.5997], ["Ga", 0.6752, 0.8312, 0.601], ["Ga", 0.5029, 0.0008, 0.5926], ["Ga", 0.6691, 0.3374, 0.6001], ["Ga", 0.8385, 0.6672, 0.5985], ["Ga", 0.8314, 0.1639, 0.5988], ["N", 0.17, 0.6615, 0.5843], ["N", 0.3346, 0.9999, 0.5857], ["N", 0.1717, 0.1661, 0.5849], ["N", 0.332, 0.4931, 0.5855], ["N", 0.5072, 0.8337, 0.5863], ["N", 0.5021, 0.3324, 0.5855], ["N", 0.6691, 0.6651, 0.5859], ["N", 0.8354, 0.9979, 0.5857], ["N", 0.6673, 0.1706, 0.5846], ["N", 0.8367, 0.4996, 0.5853], ["N", 0.0056, 0.8316, 0.5849], ["N", 0.0006, 0.3292, 0.5866], ["Ga", 0.1665, 0.6656, 0.5434], ["Ga", 0.3315, 0.0006, 0.5435], ["Ga", 0.1678, 0.1676, 0.5439], ["Ga", 0.3325, 0.4975, 0.5441], ["Ga", 0.5013, 0.8319, 0.5433], ["Ga", 0.5001, 0.3332, 0.5442], ["Ga", 0.6668, 0.6662, 0.5441], ["Ga", 0.8335, 0.9994, 0.544], ["Ga", 0.6683, 0.1695, 0.5429], ["Ga", 0.8339, 0.5, 0.5439], ["Ga", 0.0007, 0.833, 0.5436], ["Ga", 0.0013, 0.3333, 0.5445], ["N", 0.0, 0.5, 0.5299], ["N", 0.1667, 0.8333, 0.5299], ["N", 0.0, 0.0, 0.5299], ["N", 0.1667, 0.3333, 0.5299], ["N", 0.3333, 0.6667, 0.5299], ["N", 0.3333, 0.1667, 0.5299], ["N", 0.5, 0.5, 0.5299], ["N", 0.6667, 0.8333, 0.5299], ["N", 0.5, 0.0, 0.5299], ["N", 0.6667, 0.3333, 0.5299], ["N", 0.8333, 0.6667, 0.5299], ["N", 0.8333, 0.1667, 0.5299], ["Ga", 0.0, 0.5, 0.4881], ["Ga", 0.1667, 0.8333, 0.4881], ["Ga", 0.0, 0.0, 0.4881], ["Ga", 0.1667, 0.3333, 0.4881], ["Ga", 0.3333, 0.6667, 0.4881], ["Ga", 0.3333, 0.1667, 0.4881], ["Ga", 0.5, 0.5, 0.4881], ["Ga", 0.6667, 0.8333, 0.4881], ["Ga", 0.5, 0.0, 0.4881], ["Ga", 0.6667, 0.3333, 0.4881], ["Ga", 0.8333, 0.6667, 0.4881], ["Ga", 0.8333, 0.1667, 0.4881], ["N", 0.1667, 0.6667, 0.4745], ["N", 0.3333, 1.0, 0.4745], ["N", 0.1667, 0.1667, 0.4745], ["N", 0.3333, 0.5, 0.4745], ["N", 0.5, 0.8333, 0.4745], ["N", 0.5, 0.3333, 0.4745], ["N", 0.6667, 0.6667, 0.4745], ["N", 0.8333, 1.0, 0.4745], ["N", 0.6667, 0.1667, 0.4745], ["N", 0.8333, 0.5, 0.4745], ["N", 0.0, 0.8333, 0.4745], ["N", 1.0, 0.3333, 0.4745], ["Ga", 0.1667, 0.6667, 0.4327], ["Ga", 0.3333, 1.0, 0.4327], ["Ga", 0.1667, 0.1667, 0.4327], ["Ga", 0.3333, 0.5, 0.4327], ["Ga", 0.5, 0.8333, 0.4327], ["Ga", 0.5, 0.3333, 0.4327], ["Ga", 0.6667, 0.6667, 0.4327], ["Ga", 0.8333, 1.0, 0.4327], ["Ga", 0.6667, 0.1667, 0.4327], ["Ga", 0.8333, 0.5, 0.4327], ["Ga", 0.0, 0.8333, 0.4327], ["Ga", 1.0, 0.3333, 0.4327], ["N", 0.0, 0.5, 0.419], ["N", 0.1667, 0.8333, 0.419], ["N", 0.0, 0.0, 0.419], ["N", 0.1667, 0.3333, 0.419], ["N", 0.3333, 0.6667, 0.419], ["N", 0.3333, 0.1667, 0.419], ["N", 0.5, 0.5, 0.419], ["N", 0.6667, 0.8333, 0.419], ["N", 0.5, 0.0, 0.419], ["N", 0.6667, 0.3333, 0.419], ["N", 0.8333, 0.6667, 0.419], ["N", 0.8333, 0.1667, 0.419], ["Ga", 0.0, 0.5, 0.3772], ["Ga", 0.1667, 0.8333, 0.3772], ["Ga", 0.0, 0.0, 0.3772], ["Ga", 0.1667, 0.3333, 0.3772], ["Ga", 0.3333, 0.6667, 0.3772], ["Ga", 0.3333, 0.1667, 0.3772], ["Ga", 0.5, 0.5, 0.3772], ["Ga", 0.6667, 0.8333, 0.3772], ["Ga", 0.5, 0.0, 0.3772], ["Ga", 0.6667, 0.3333, 0.3772], ["Ga", 0.8333, 0.6667, 0.3772], ["Ga", 0.8333, 0.1667, 0.3772], ["N", 0.1667, 0.6667, 0.3636], ["N", 0.3333, 1.0, 0.3636], ["N", 0.1667, 0.1667, 0.3636], ["N", 0.3333, 0.5, 0.3636], ["N", 0.5, 0.8333, 0.3636], ["N", 0.5, 0.3333, 0.3636], ["N", 0.6667, 0.6667, 0.3636], ["N", 0.8333, 1.0, 0.3636], ["N", 0.6667, 0.1667, 0.3636], ["N", 0.8333, 0.5, 0.3636], ["N", 0.0, 0.8333, 0.3636], ["N", 1.0, 0.3333, 0.3636], ["H", 0.3333, 1.0, 0.3418], ["H", 0.1667, 0.1667, 0.3418], ["H", 0.3333, 0.5, 0.3418], ["H", 0.5, 0.8333, 0.3418], ["H", 0.6667, 0.6667, 0.3418], ["H", 0.6667, 0.1667, 0.3418], ["H", 0.8333, 0.5, 0.3418], ["H", 0.0, 0.8333, 0.3418], ["H", 1.0, 0.3333, 0.3418], ["Ga", 0.9984, 0.5035, 0.0014], ["Ga", 0.1685, 0.8374, 0.9989], ["Ga", 0.9948, 0.996, 0.001], ["Ga", 0.163, 0.3358, 0.0001], ["Ga", 0.3291, 0.6655, 0.9994], ["Ga", 0.329, 0.1701, 0.0003], ["Ga", 0.4966, 0.5017, 0.9995], ["Ga", 0.6606, 0.8334, 0.9998], ["Ga", 0.4973, 0.0028, 0.9998], ["Ga", 0.6632, 0.3351, 0.0015], ["Ga", 0.8315, 0.6671, 0.9997], ["Ga", 0.83, 0.1685, 0.0005], ["N", 0.1661, 0.6708, 0.0134], ["N", 0.332, 0.0042, 0.0132], ["N", 0.1613, 0.1662, 0.0137], ["N", 0.3305, 0.5003, 0.0138], ["N", 0.4944, 0.8346, 0.0135], ["N", 0.4957, 0.3352, 0.0136], ["N", 0.6649, 0.6687, 0.0132], ["N", 0.8294, 0.9999, 0.0131], ["N", 0.6628, 0.1673, 0.0142], ["N", 0.8309, 0.5019, 0.0144], ["N", 0.0005, 0.8331, 0.0137], ["N", 0.9967, 0.3347, 0.014], ["Ga", 0.1672, 0.6677, 0.0552], ["Ga", 0.3332, 0.0004, 0.0551], ["Ga", 0.1661, 0.1668, 0.0554], ["Ga", 0.3331, 0.5001, 0.0553], ["Ga", 0.499, 0.8335, 0.0551], ["Ga", 0.4993, 0.3338, 0.0554], ["Ga", 0.6666, 0.667, 0.055], ["Ga", 0.8327, 0.9999, 0.0552], ["Ga", 0.666, 0.1665, 0.0556], ["Ga", 0.8333, 0.5006, 0.0557], ["Ga", 0.0004, 0.8329, 0.0553], ["Ga", 0.9997, 0.3334, 0.0555], ["N", 0.0, 0.5, 0.0691], ["N", 0.1667, 0.8333, 0.0691], ["N", 0.0, 0.0, 0.0691], ["N", 0.1667, 0.3333, 0.0691], ["N", 0.3333, 0.6667, 0.0691], ["N", 0.3333, 0.1667, 0.0691], ["N", 0.5, 0.5, 0.0691], ["N", 0.6667, 0.8333, 0.0691], ["N", 0.5, 0.0, 0.0691], ["N", 0.6667, 0.3333, 0.0691], ["N", 0.8333, 0.6667, 0.0691], ["N", 0.8333, 0.1667, 0.0691], ["Ga", 0.0, 0.5, 0.1109], ["Ga", 0.1667, 0.8333, 0.1109], ["Ga", 0.0, 0.0, 0.1109], ["Ga", 0.1667, 0.3333, 0.1109], ["Ga", 0.3333, 0.6667, 0.1109], ["Ga", 0.3333, 0.1667, 0.1109], ["Ga", 0.5, 0.5, 0.1109], ["Ga", 0.6667, 0.8333, 0.1109], ["Ga", 0.5, 0.0, 0.1109], ["Ga", 0.6667, 0.3333, 0.1109], ["Ga", 0.8333, 0.6667, 0.1109], ["Ga", 0.8333, 0.1667, 0.1109], ["N", 0.1667, 0.6667, 0.1246], ["N", 0.3333, 1.0, 0.1246], ["N", 0.1667, 0.1667, 0.1246], ["N", 0.3333, 0.5, 0.1246], ["N", 0.5, 0.8333, 0.1246], ["N", 0.5, 0.3333, 0.1246], ["N", 0.6667, 0.6667, 0.1246], ["N", 0.8333, 1.0, 0.1246], ["N", 0.6667, 0.1667, 0.1246], ["N", 0.8333, 0.5, 0.1246], ["N", 0.0, 0.8333, 0.1246], ["N", 1.0, 0.3333, 0.1246], ["Ga", 0.1667, 0.6667, 0.1663], ["Ga", 0.3333, 1.0, 0.1663], ["Ga", 0.1667, 0.1667, 0.1663], ["Ga", 0.3333, 0.5, 0.1663], ["Ga", 0.5, 0.8333, 0.1663], ["Ga", 0.5, 0.3333, 0.1663], ["Ga", 0.6667, 0.6667, 0.1663], ["Ga", 0.8333, 1.0, 0.1663], ["Ga", 0.6667, 0.1667, 0.1663], ["Ga", 0.8333, 0.5, 0.1663], ["Ga", 0.0, 0.8333, 0.1663], ["Ga", 1.0, 0.3333, 0.1663], ["N", 0.0, 0.5, 0.18], ["N", 0.1667, 0.8333, 0.18], ["N", 0.0, 0.0, 0.18], ["N", 0.1667, 0.3333, 0.18], ["N", 0.3333, 0.6667, 0.18], ["N", 0.3333, 0.1667, 0.18], ["N", 0.5, 0.5, 0.18], ["N", 0.6667, 0.8333, 0.18], ["N", 0.5, 0.0, 0.18], ["N", 0.6667, 0.3333, 0.18], ["N", 0.8333, 0.6667, 0.18], ["N", 0.8333, 0.1667, 0.18], ["Ga", 0.0, 0.5, 0.2218], ["Ga", 0.1667, 0.8333, 0.2218], ["Ga", 0.0, 0.0, 0.2218], ["Ga", 0.1667, 0.3333, 0.2218], ["Ga", 0.3333, 0.6667, 0.2218], ["Ga", 0.3333, 0.1667, 0.2218], ["Ga", 0.5, 0.5, 0.2218], ["Ga", 0.6667, 0.8333, 0.2218], ["Ga", 0.5, 0.0, 0.2218], ["Ga", 0.6667, 0.3333, 0.2218], ["Ga", 0.8333, 0.6667, 0.2218], ["Ga", 0.8333, 0.1667, 0.2218], ["N", 0.1667, 0.6667, 0.2355], ["N", 0.3333, 1.0, 0.2355], ["N", 0.1667, 0.1667, 0.2355], ["N", 0.3333, 0.5, 0.2355], ["N", 0.5, 0.8333, 0.2355], ["N", 0.5, 0.3333, 0.2355], ["N", 0.6667, 0.6667, 0.2355], ["N", 0.8333, 1.0, 0.2355], ["N", 0.6667, 0.1667, 0.2355], ["N", 0.8333, 0.5, 0.2355], ["N", 0.0, 0.8333, 0.2355], ["N", 1.0, 0.3333, 0.2355], ["H", 0.3333, 1.0, 0.2572], ["H", 0.1667, 0.1667, 0.2572], ["H", 0.3333, 0.5, 0.2572], ["H", 0.5, 0.8333, 0.2572], ["H", 0.6667, 0.6667, 0.2572], ["H", 0.6667, 0.1667, 0.2572], ["H", 0.8333, 0.5, 0.2572], ["H", 0.0, 0.8333, 0.2572], ["H", 1.0, 0.3333, 0.2572], ["O", 0.3475, 0.1815, 0.6399], ["Zr", 0.307, 0.406, 0.7118], ["O", 0.052, 0.6796, 0.9103], ["O", 0.5312, 0.8879, 0.8009], ["O", 0.3379, 0.6581, 0.906], ["O", 0.0985, 0.1183, 0.7957], ["Sc", 0.9096, 0.8451, 0.6664], ["O", 0.2233, 0.6817, 0.7936], ["O", 0.6134, 0.722, 0.7199], ["O", 0.0232, 0.1427, 0.9043], ["Sc", 0.9269, 0.2422, 0.8881], ["Zr", 0.8558, 0.3637, 0.8256], ["O", 0.3203, 0.6459, 0.9602], ["O", 0.5677, 0.1611, 0.7564], ["O", 0.5815, 0.5882, 0.9079], ["Zr", 0.6374, 0.8115, 0.7575], ["Zr", 0.7235, 0.0002, 0.6661], ["O", 0.8936, 0.0139, 0.6843], ["Sc", 0.1545, 0.5883, 0.9301], ["O", 0.0099, 0.3931, 0.7957], ["Zr", 0.8314, 0.3526, 0.9395], ["O", 0.5192, 0.1573, 0.6943], ["O", 0.0073, 0.3378, 0.8524], ["O", 0.686, 0.8179, 0.6421], ["O", 0.608, 0.8477, 0.9069], ["O", 0.0576, 0.9191, 0.7429], ["O", 0.676, 0.3649, 0.6392], ["O", 0.7668, 0.3605, 0.8654], ["O", 0.1039, 0.2485, 0.7034], ["O", 0.5767, 0.4946, 0.7987], ["Zr", 0.7695, 0.6522, 0.8072], ["O", 0.7733, 0.472, 0.9141], ["O", 0.2003, 0.8021, 0.6359], ["O", 0.0629, 0.6436, 0.7439], ["O", 0.1291, 0.9199, 0.8496], ["O", 0.4272, 0.174, 0.8525], ["O", 0.8966, 0.7923, 0.8973], ["Zr", 0.6072, 0.3267, 0.7855], ["O", 0.4949, 0.0165, 0.9595], ["Zr", 0.0661, 0.4814, 0.7571], ["Zr", 0.8827, 0.5862, 0.8789], ["O", 0.8387, 0.6844, 0.6952], ["O", 0.3011, 0.7615, 0.8466], ["O", 0.2893, 0.959, 0.8035], ["Sc", 0.9108, 0.1396, 0.7204], ["O", 0.4592, 0.4266, 0.7415], ["Zr", 0.9635, 0.9342, 0.7745], ["O", 0.5438, 0.7508, 0.8501], ["O", 0.3096, 0.9311, 0.7377], ["O", 0.7612, 0.8436, 0.8034], ["Zr", 0.7033, 0.9636, 0.8282], ["Zr", 0.2725, 0.1098, 0.8247], ["O", 0.6701, 0.3504, 0.9625], ["Zr", 0.1414, 0.1447, 0.6673], ["Zr", 0.0017, 0.8023, 0.9355], ["Zr", 0.3798, 0.6802, 0.8145], ["O", 0.1856, 0.8576, 0.9585], ["O", 0.029, 0.6155, 0.6878], ["Zr", 0.6816, 0.577, 0.7234], ["O", 0.8062, 0.1701, 0.9613], ["Sc", 0.4286, 0.9648, 0.7721], ["O", 0.2754, 0.8167, 0.6905], ["O", 0.4926, 0.2339, 0.913], ["Zr", 0.1957, 0.6611, 0.6611], ["Zr", 0.5764, 0.1805, 0.876], ["O", 0.764, 0.7056, 0.7611], ["Zr", 0.3567, 0.0446, 0.9333], ["Zr", 0.4428, 0.8251, 0.8783], ["Zr", 0.1394, 0.7677, 0.8213], ["Zr", 0.4924, 0.6697, 0.9353], ["Zr", 0.5024, 0.3186, 0.6672], ["O", 0.7234, 0.1066, 0.7033], ["O", 0.9824, 0.7863, 0.8007], ["O", 0.3237, 0.2514, 0.6907], ["O", 0.9974, 0.9847, 0.9608], ["O", 0.5016, 0.5136, 0.9601], ["O", 0.5009, 0.4987, 0.6387], ["O", 0.9045, 0.3205, 0.7349], ["O", 0.4729, 0.645, 0.7799], ["O", 0.0052, 0.406, 0.9125], ["O", 0.0041, 0.5088, 0.6387], ["Sc", 0.5905, 0.4323, 0.9318], ["O", 0.1521, 0.2877, 0.6401], ["O", 0.3139, 0.1709, 0.96], ["O", 0.9943, 0.5917, 0.8448], ["O", 0.1456, 0.1693, 0.8498], ["O", 0.7616, 0.6389, 0.8526], ["O", 0.2746, 0.4521, 0.8145], ["O", 0.7375, 0.1798, 0.9091], ["O", 0.6027, 0.0218, 0.8592], ["O", 0.767, 0.1291, 0.6354], ["O", 0.5215, 0.5015, 0.6899], ["O", 0.5244, 0.8976, 0.7428], ["Zr", 0.3839, 0.4307, 0.7798], ["O", 0.3104, 0.5613, 0.6883], ["Zr", 0.4581, 0.9559, 0.707], ["O", 0.1638, 0.0076, 0.9137], ["Zr", 0.6958, 0.2701, 0.7226], ["O", 0.0146, 0.9941, 0.6362], ["O", 0.5255, 0.8577, 0.6777], ["O", 0.7075, 0.4282, 0.7481], ["O", 0.8512, 0.6812, 0.9609], ["O", 0.1489, 0.3159, 0.9612], ["Zr", 0.8567, 0.5329, 0.6636], ["Sc", 0.6514, 0.009, 0.9372], ["Sc", 0.6961, 0.7473, 0.879], ["O", 0.7034, 0.4153, 0.6936], ["O", 0.9978, 0.5028, 0.962], ["O", 0.6312, 0.8369, 0.9608], ["O", 0.3547, 0.653, 0.6366], ["O", 0.2227, 0.4325, 0.751], ["O", 0.4349, 0.9785, 0.9016], ["O", 0.8385, 0.9952, 0.7523], ["Zr", 0.1155, 0.8096, 0.7165], ["O", 0.8066, 0.4874, 0.8014], ["O", 0.3896, 0.2488, 0.7932], ["Zr", 0.0326, 0.9945, 0.8752], ["O", 0.0951, 0.9368, 0.6846], ["Zr", 0.4958, 0.6482, 0.6657], ["Zr", 0.0769, 0.2679, 0.8199], ["Zr", 0.1296, 0.1565, 0.9405], ["O", 0.8569, 0.1483, 0.8177], ["O", 0.8373, 0.9487, 0.8616], ["O", 0.8588, 0.6784, 0.6379], ["O", 0.6582, 0.2259, 0.8137]]}, "definitions": "The barrier for holes is the channel's valence edge less the insulator's, and that for electrons is the insulator's conduction edge less the channel's. By our own rule, the glass's valence edge passes over one filled level for every 20 anions, which in oxides usually puts it 0.2 to 0.7 eV under the highest, and with nitrogen can put it further. Its conduction edge passes over up to as many empty levels that are spread over fewer than ten atoms.", "run_times": ["r²SCAN and HSE06 on the channel's crystal (4 atoms): 11 s on 16 vCPUs (Intel Xeon).", "melt, quench and vibrations of the glass with PET-MAD, 6 runs (87 atoms): 1,671 to 1,768 s each on 4 vCPUs (AMD EPYC).", "r²SCAN relaxation of the glass in the DFT code, 6 runs (87 atoms): 64 to 250 s each on 16 vCPUs (AMD EPYC, Intel Xeon).", "levels of the glass in the DFT code, once with HSE06 and twice with dielectric-dependent PBE0, 6 runs (87 atoms): 143 to 413 s each on 16 vCPUs (AMD EPYC).", "melt and quench of the insulator on the channel with PET-MAD, 10 runs (293 atoms): 1,085 to 1,841 s each on 16 vCPUs (AMD EPYC, Intel Xeon).", "r²SCAN relaxation of the stack in the DFT code, 10 runs (383 atoms): 348 to 1,406 s each on 16 vCPUs (AMD EPYC, Intel Xeon)."]}